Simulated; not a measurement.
{"material": "amorphous La₅₆Y₄₄ oxynitride with 26% N", "family": "amorphous high-κ oxides", "design": {"base": "La", "second": "Y", "second_percent": 44, "third": null, "third_percent": 0, "fourth": null, "fourth_percent": 0, "nitrogen": 26}, "nominal_atomic_percent": {"La": 24.06, "N": 14.83, "O": 42.21, "Y": 18.9}, "method": "One cell of this glass, which learned potentials quenched from the melt and DFT then relaxed. One cell's values scatter about the glass's. Springs kept the hot anions from pairing. So fast a quench leaves more disorder than a real glass has, and the composition may really crystallise or unmix. VASP then calculated the cells in r²SCAN+rVV10 at one k-point, without spin. A cell counts as relaxed if no force is over 0.15 eV/Å. A learned potential proposes how the ions follow a strain or a field, and directions in which it slides are pinned. That can leave one cell's modulus a fifth too high. The moduli are Voigt's averages, an upper bound. Neighbours are counted within 1.32 times the cation's usual distance to its three nearest anions, and their means are over the cations. The mean bond length averages each kind of bond's median. The formation energy is from the elements' crystals and molecules, whose runs had their own cutoff and k-meshes, with no correction. The electrons' responses are plain r²SCAN's. The spectrum is of independent electrons on a finer mesh, with the empty bands raised by HSE06's shift. Tauc's line is fitted where α is 30,000 to 200,000 per cm, and no gap is given where it ends well below the cells' lowest transitions. The index is at 633 nm, from ε∞ in a finite field, with that spectrum's dispersion.", "check_against_measurements": {"summary": "Against measurements on dense films and bulk glasses of oxides and oxynitrides, this method's mean error, and its root-mean-square error in a change, were: density 1% low and 5% (45 cases); Young's modulus 18% low and 21% (29 cases); index 1% high and 3% (34 cases); dielectric constant κ 3% low and 37% (76 cases); Tauc gap 13% low and 23% (31 cases, and 1 with no value). Over amorphous materials of all sorts, they were 1% high and 2% for 50 bond lengths, and 1% high and 13% for 53 coordination numbers. No formation energy or thermal conductivity was compared.", "properties": {"density": {"bar": "met", "least_change_taken_as_resolved": "12%"}, "Young's modulus": {"bar": "missed, with an error in a change of 21% (23% among films), against a bar of 11% and 64% for predicting no change", "least_change_taken_as_resolved": "26%"}, "refractive index": {"bar": "missed, with an error in a change of 4.1% among films, against a bar of 3.5% and 19% for predicting no change", "least_change_taken_as_resolved": "7%"}, "dielectric constant κ": {"bar": "missed, with an error in a change of 37% (45% among films), against a bar of 15% and 90% for predicting no change", "least_change_taken_as_resolved": "57%"}, "Tauc gap": {"bar": "missed, with an error in a change of 23%, against a bar of 9% and 39% for predicting no change", "least_change_taken_as_resolved": "26%"}, "mean bond length": {"bar": "missed, with an error in a change of 2.7% among films, against a bar of 2% and 22% for predicting no change", "least_change_taken_as_resolved": "4%"}, "mean coordination number": {"bar": "missed, with an error in a change of 13% (15% among films), against a bar of 10% and 69% for predicting no change", "least_change_taken_as_resolved": "17%"}}}, "known_limit": "In the comparison with measurements, five of nine films with much La or Zr had a calculated κ of 1.6 to 1.8 times the measured one, though two of LaLuO₃ had a third too little. So a rise in κ that comes from adding either may not be real.", "atoms_in_the_cell": {"La": 24, "N": 15, "O": 42, "Y": 19}, "density_g_per_cm3": 5.558, "youngs_modulus_gpa": 80.044, "mean_coordination": 5.605, "mean_bond_length_angstrom": 2.394, "formation_energy_ev_per_atom": -3.042, "bulk_modulus_gpa": 75.376, "shear_modulus_gpa": 30.251, "failures": [], "structure_from_the_learned_potential": {"cubic_cell_side_angstrom": 12.062, "positions_angstrom": {"La": [[9.989, 12.0, 11.195], [3.799, 4.42, 10.662], [10.263, 5.045, 1.117], [1.418, 2.322, 8.185], [9.945, 1.53, 2.722], [4.336, 5.598, 4.718], [0.193, 6.315, 10.717], [1.033, 3.417, 3.04], [3.621, 8.009, 10.492], [2.356, 8.532, 4.718], [6.429, 8.192, 7.628], [6.289, 10.504, 10.632], [3.491, 10.926, 8.002], [9.595, 6.699, 7.302], [6.451, 1.458, 4.526], [1.071, 5.871, 7.539], [9.615, 8.47, 10.518], [3.13, 12.033, 4.513], [7.33, 5.196, 9.995], [11.948, 9.184, 2.026], [6.392, 1.707, 9.191], [7.044, 4.088, 6.59], [5.684, 7.117, 1.519], [11.877, 9.582, 7.951]], "N": [[5.791, 3.947, 8.718], [4.026, 5.701, 0.483], [10.955, 4.397, 3.457], [5.834, 6.225, 6.54], [1.976, 10.549, 3.177], [5.465, 11.557, 3.513], [10.159, 8.445, 3.256], [2.605, 2.219, 1.225], [11.051, 10.223, 10.085], [11.283, 7.364, 8.862], [7.536, 9.834, 6.094], [5.95, 0.154, 0.054], [1.814, 8.431, 0.334], [10.484, 11.1, 6.794], [3.923, 7.918, 3.089]], "O": [[6.323, 2.659, 2.461], [9.983, 5.1, 10.862], [11.497, 2.31, 6.686], [2.815, 6.814, 6.327], [11.34, 5.475, 6.236], [8.9, 4.497, 8.09], [10.917, 8.231, 5.996], [4.947, 9.354, 8.957], [10.617, 7.601, 0.379], [4.567, 0.219, 9.503], [2.864, 4.764, 3.089], [8.538, 2.59, 4.462], [1.155, 1.254, 3.947], [2.56, 11.414, 0.215], [11.785, 2.06, 1.394], [2.015, 9.701, 9.254], [11.77, 11.19, 0.694], [8.562, 0.455, 1.293], [8.068, 7.342, 9.067], [8.203, 9.738, 0.061], [3.933, 10.081, 5.741], [5.739, 5.313, 2.936], [1.803, 0.141, 6.749], [8.119, 2.747, 10.494], [5.011, 9.057, 0.122], [2.41, 6.223, 9.564], [8.039, 11.652, 9.492], [5.356, 3.389, 5.104], [11.319, 1.71, 10.445], [2.59, 4.049, 7.439], [7.17, 1.365, 6.979], [8.116, 6.134, 1.641], [10.559, 11.675, 3.964], [0.277, 4.161, 9.473], [6.956, 9.048, 2.691], [8.668, 5.363, 5.195], [0.833, 7.305, 3.32], [0.723, 4.896, 0.63], [2.503, 2.352, 10.301], [8.807, 3.34, 1.508], [5.258, 6.477, 9.706], [5.244, 2.985, 11.78]], "Y": [[9.701, 9.833, 5.0], [10.185, 3.411, 9.552], [10.231, 3.747, 5.483], [4.301, 5.526, 7.942], [6.917, 11.099, 1.681], [1.025, 10.238, 11.154], [0.818, 2.835, 11.676], [4.42, 3.695, 1.805], [3.403, 9.738, 1.539], [11.842, 0.405, 5.663], [1.223, 0.358, 1.798], [7.205, 2.12, 0.474], [5.839, 9.636, 4.501], [2.244, 6.451, 1.669], [8.396, 11.577, 7.355], [3.876, 1.037, 11.656], [8.734, 8.201, 1.704], [7.728, 4.432, 3.168], [11.036, 6.65, 4.292]]}}, "structure_relaxed_by_dft": {"cubic_cell_side_angstrom": 12.083, "positions_angstrom": {"La": [[10.008, 12.056, 11.18], [3.775, 4.396, 10.637], [10.267, 5.073, 1.143], [1.327, 2.269, 8.276], [9.971, 1.532, 2.712], [4.364, 5.593, 4.692], [0.176, 6.347, 10.754], [1.039, 3.431, 3.003], [3.621, 8.014, 10.504], [2.371, 8.519, 4.712], [6.401, 8.198, 7.637], [6.29, 10.53, 10.647], [3.503, 10.951, 8.027], [9.624, 6.715, 7.306], [6.453, 1.485, 4.534], [1.09, 5.82, 7.582], [9.613, 8.516, 10.522], [3.144, 12.028, 4.522], [7.328, 5.248, 10.008], [11.947, 9.202, 2.035], [6.425, 1.714, 9.224], [7.094, 4.103, 6.608], [5.689, 7.132, 1.514], [11.903, 9.606, 7.977]], "N": [[5.849, 3.964, 8.744], [4.021, 5.722, 0.424], [10.976, 4.408, 3.446], [5.869, 6.22, 6.531], [1.996, 10.558, 3.195], [5.471, 11.572, 3.542], [10.167, 8.434, 3.283], [2.598, 2.227, 1.214], [11.058, 10.265, 10.101], [11.27, 7.397, 8.902], [7.58, 9.857, 6.103], [5.956, 0.151, 0.05], [1.812, 8.466, 0.334], [10.522, 11.117, 6.807], [3.916, 7.91, 3.072]], "O": [[6.309, 2.652, 2.457], [9.948, 5.112, 10.917], [11.53, 2.323, 6.662], [2.811, 6.741, 6.314], [11.377, 5.468, 6.251], [8.911, 4.529, 8.152], [11.01, 8.253, 5.997], [4.939, 9.384, 8.98], [10.622, 7.666, 0.389], [4.6, 0.214, 9.527], [2.877, 4.772, 3.057], [8.559, 2.591, 4.457], [1.136, 1.267, 3.936], [2.563, 11.434, 0.227], [11.786, 2.078, 1.354], [2.002, 9.756, 9.282], [11.783, 11.245, 0.692], [8.543, 0.452, 1.342], [8.067, 7.404, 9.048], [8.195, 9.756, 0.071], [3.953, 10.084, 5.764], [5.752, 5.304, 2.899], [1.786, 0.124, 6.767], [8.203, 2.643, 10.533], [5.014, 9.068, 0.135], [2.396, 6.247, 9.599], [8.051, 11.646, 9.491], [5.372, 3.425, 5.129], [11.403, 1.695, 10.382], [2.598, 4.003, 7.632], [7.176, 1.356, 6.994], [8.146, 6.165, 1.691], [10.597, 11.686, 3.951], [0.261, 4.18, 9.566], [6.956, 9.06, 2.697], [8.704, 5.362, 5.222], [0.836, 7.311, 3.294], [0.721, 4.92, 0.628], [2.487, 2.303, 10.336], [8.799, 3.356, 1.514], [5.275, 6.535, 9.644], [5.255, 2.975, 11.769]], "Y": [[9.749, 9.856, 5.011], [10.176, 3.436, 9.606], [10.27, 3.755, 5.469], [4.341, 5.5, 7.936], [6.906, 11.106, 1.689], [1.012, 10.279, 11.186], [0.813, 2.856, 11.692], [4.428, 3.71, 1.762], [3.405, 9.768, 1.525], [11.874, 0.408, 5.662], [1.217, 0.369, 1.808], [7.219, 2.115, 0.487], [5.867, 9.65, 4.521], [2.249, 6.473, 1.655], [8.429, 11.603, 7.36], [3.881, 1.024, 11.673], [8.748, 8.23, 1.719], [7.741, 4.436, 3.176], [11.081, 6.671, 4.31]]}}, "run_times": ["melt and quench on the learned potential PET-MAD-S 1.6 (with VASP's single points, to correct its pressure), 6 runs (98 to 100 atoms): 4,513 to 14,765 s each on 4 vCPUs (AMD EPYC, Intel Xeon).", "r²SCAN+rVV10 relaxation in VASP, 6 runs (98 to 100 atoms): 763 to 1,974 s each on 16 vCPUs (AMD EPYC, Intel Xeon).", "r²SCAN response to a field in VASP, 4 runs (98 to 100 atoms): 3,227 to 5,856 s each on 16 vCPUs (AMD EPYC, Intel Xeon).", "r²SCAN+rVV10 force constants in VASP, 4 runs (98 to 100 atoms): 1,086 to 3,966 s each on 16 vCPUs (AMD EPYC, Intel Xeon).", "r²SCAN+rVV10 elastic constants in VASP, 6 runs (98 to 100 atoms): 1,727 to 3,681 s each on 16 vCPUs (AMD EPYC).", "HSE06 levels in VASP, 4 runs (98 to 100 atoms): 383 to 687 s each on 16 vCPUs (AMD EPYC, Intel Xeon).", "r²SCAN optical spectrum in VASP, 4 runs (98 to 100 atoms): 1,074 to 2,406 s each on 16 vCPUs (AMD EPYC, Intel Xeon)."]}